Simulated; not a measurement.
{"formula": "FePt5As", "space_group": "P4/mmm", "property": "magnetic moments under pressure", "method": {"name": "r²SCAN, from cells of slightly less and more volume with the shape and atoms relaxed, at 0 K", "program": "dft", "known_error": "In our tests of r²SCAN on three strongly magnetic metals, the net moment's fall with pressure was within 12% of the measured one in two of them, but three times too small in YFe₂, and in 29 crystals whose d ln m/d ln V was 1 or more, another meta-GGA found no magnetic order in half, and typically differed by a factor of two in the rest."}, "notes": ["The values leave out spin–orbit coupling.", "The remaining notes are on the crystal's structure and ground state.", "r²SCAN puts the magnetic metals Cr, Fe and Co too low in energy beside many of their compounds, so one that has been made can seem unstable, most of all where that element is among its competing phases.", "r²SCAN can give a metal moments that are too large, or that the real one lacks, and can choose the wrong order."], "structure": {"cell": {"a": 3.933, "c": 7.073}, "sites": [["Fe", "1a", 0, 0, 0], ["Pt", "1c", 0.5, 0.5, 0], ["Pt", "4i", 0, 0.5, 0.2728], ["As", "1d", 0.5, 0.5, 0.5]], "relaxed_in": "r²SCAN", "starting_structure": "a calculated one, made by putting other elements into a structure from the Materials Project or the Crystallography Open Database and relaxing it with the learned potential PET-OMat"}, "values": {"log_moment_slope_with_log_volume": 0.23, "hydrostatic_bulk_modulus_GPa": 217}, "ground_state": {"method": "r²SCAN", "program": "dft", "energy_above_hull_meV_per_atom": 18, "magnetic_order": "antiferromagnetic"}, "notes_on_the_results": {"notes": ["With 2% less and more volume (steps of 0.02 in ln V), and the shape and atoms relaxed, in the same magnetic order, the pressure changes by +4.57 and −4.10 GPa, which is a bulk modulus of 217 GPa. Each 1% of volume changes a by 0.30% and c by 0.41%.", "The integral of the spin density's size, which is 0.62 μB per atom, changes by −0.46% when squeezed and by +0.45% when stretched, so d ln m/d ln V is 0.23."]}, "run_times": {"this_property": ["r²SCAN relaxation in a fixed cell, 6 runs (14 atoms, 400 k-points, spin-polarised): from 29 s (2 steps) to 60 s (3 steps) on 16 vCPUs (AMD EPYC), summing to 4.6 min."]}}